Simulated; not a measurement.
{"formula": "Rb3AsSe16", "space_group": "Fd-3", "property": "orbital make-up of the electronic states", "method": {"name": "r²SCAN+rVV10, with Löwdin's projections of the states", "program": "our DFT code", "known_error": "In our tests on 61 crystals, our DFT code and VASP agreed within 0.05 eV on a centre and 1 point on a share nine times in ten, but another choice of orbitals often changes a share by 10 to 60% of itself, and typically moves a centre by 0.1 eV, or by 0.3 for an early metal's d and 0.7 for a metal's p."}, "notes": ["Our DFT code projects the states on free atoms' orbitals, made orthogonal by Löwdin's method, and our own script averages over energy, so counts and shares are approximate.", "A shell's centre is the mean energy of the middle 80% of its filled states, over all its element's atoms, and its marks are the means around their 10% and 90% points. Its count includes its share of the bonds, so a formally empty shell has one too.", "Energies are from the valence-band top, and states are counted down to −17 eV. A shell may have gaps between its marks, so its centre is a mean and needn't be a level. Weight in a distant band can pull a mark far out, and the centre too.", "The shares of the highest filled and the lowest empty state are means over any states that are degenerate with them. Those within 0.3 eV can differ, since a flatter band nearby can outweigh that state.", "The rest of the states lies in shells that aren't named, such as most elements' outer s, or in no orbital, as between the atoms. Most metals' empty p shells aren't projected on, so their neighbours' counts and shares take in part of that weight.", "These states are calculated without spin–orbit coupling, which would split Rb 4p and Se 4p.", "The remaining notes are on the crystal's structure and ground state.", "The gap in r²SCAN+rVV10 is typically 20 to 30% too narrow, by our tests."], "values": {"filled_shells": {"Rb 4p": {"electrons_per_atom": 6.0, "centre_eV": -10.39, "lower_mark_eV": -10.7, "upper_mark_eV": -10.2}, "As 4s": {"electrons_per_atom": 1.5, "centre_eV": -12.26, "lower_mark_eV": -14.9, "upper_mark_eV": -8.6}, "As 4p": {"electrons_per_atom": 3.0, "centre_eV": null, "lower_mark_eV": null, "upper_mark_eV": -3.1}, "Se 4p": {"electrons_per_atom": 4.2, "centre_eV": -2.63, "lower_mark_eV": -6.6, "upper_mark_eV": -0.5}}, "shares_within_0.3_eV_of_the_valence_band_top_percent": {"Se 4p": 97, "the rest": 3}, "shares_within_0.3_eV_of_the_conduction_band_bottom_percent": {"Se 4p": 78, "As 4s": 11, "the rest": 10}, "shares_of_the_highest_filled_state_percent": {"Se 4p": 97, "the rest": 3}, "shares_of_the_lowest_empty_state_percent": {"Se 4p": 79, "As 4s": 10, "the rest": 11}}, "structure": {"origin_choice": 2, "cell": {"a": 16.659}, "sites": [["Rb", "8a", 0.125, 0.125, 0.125], ["Rb", "16d", 0.5, 0.5, 0.5], ["As", "8b", 0.625, 0.625, 0.625], ["Se", "32e", 0.2944, 0.2944, 0.2944], ["Se", "96g", 0.0119, 0.1122, 0.9291]], "relaxed_in": "r²SCAN+rVV10", "starting_structure": "a calculated one from the Materials Project"}, "ground_state": {"method": "r²SCAN+rVV10", "program": "our DFT code", "energy_above_hull_meV_per_atom": 0, "magnetic_order": "none"}, "notes_on_the_results": {"notes": ["Part of As 4p lies far down, among the s bands, which pull its lower mark down to −12.4 eV, and can pull its centre too, which comes out at −5.71 eV, so neither is given as a value.", "The highest energy at which Rb 4p holds most of the states is −10.09 eV, and the next band begins 1.15 eV above that."]}, "run_times": {"this_property": ["Our DFT code, r²SCAN+rVV10 single point with density of states (40 atoms, 3×3×3 k-mesh, 6×6×6 k-mesh for the density of states): 71 s on 16 vCPUs (AMD EPYC)."]}}